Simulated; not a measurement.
{"formula": "BiRhSe", "space_group": "P2_13", "property": "point defect", "of": {"defect": "Br on Se's site"}, "method": {"name": "DD-RSH-CAM supercell at one k-point, with the atoms held where r²SCAN left them after a search in PBEsol, and corrected for its size", "program": "VASP 6.6.1, with our DFT code for the band gap and the permittivities, and pydefect 0.10.1 for the correction", "known_error": "Seventeen donors' levels were 0.19 eV from measured ones on average, but the six deeper than 0.1 eV were 0.4 off and the worst 1.7."}, "notes": ["Charges from +1 to −1 were calculated, in a supercell of 48 atoms whose images lie 11.0 Å apart. There, at one k-point, VASP relaxed eight defect structures with PBEsol, and then, with r²SCAN, the best at each charge that the defect held. A relaxation stops, often at its first step in the second functional, once it is predicted to gain under 4 meV more in the first or 8 meV in the second, and that gain is counted. One that runs out of steps may have up to 50 meV left. The size correction (after Kumagai and Oba) uses a static permittivity of 35.", "This method can miss carriers that trap themselves on low-spin Co in its oxides, so it may miss one on Rh here, and a shallow level may in truth be deep.", "A DX centre isn't ruled out, since the search has missed that deep state of charge −1 in other such donors. Only the nearest neighbours are listed, so longer bonds may be left out.", "A shallow level's depth isn't the hybrid's own, since the model takes its mass and permittivity from the study in r²SCAN.", "The remaining notes are on the crystal's structure and ground state.", "The ground state's two gaps alone don't show whether spin–orbit coupling has inverted the bands.", "Without spin–orbit coupling, the gap in r²SCAN of a compound of Pb, Bi or Po can be far wider than the real one, as it is in PbTe and Bi₂Te₃.", "With spin–orbit coupling a gap in r²SCAN is usually too narrow, unless the bands are inverted, so it needn't be nearer the real one than the gap without."], "caution": "Some of these results are doubtful; see the notes after them.", "values": {"host_band_gap_eV": 0.52, "stable_charges": [1, 0], "further_charges_may_be_stable": true, "transition_levels": [{"charges": "+1/0", "above_valence_band_eV": 0.5, "below_conduction_band_eV": 0.02, "kind": "shallow donor"}]}, "structure": {"cell": {"a": 6.34}, "sites": [["Bi", "4a", 0.3709, 0.3709, 0.3709], ["Rh", "4a", 0.0127, 0.0127, 0.0127], ["Se", "4a", 0.6219, 0.6219, 0.6219]], "relaxed_in": "r²SCAN", "starting_structure": "a calculated one from the Materials Project"}, "ground_state": {"method": "r²SCAN", "program": "our DFT code", "energy_above_hull_meV_per_atom": 0, "magnetic_order": "none"}, "notes_on_the_results": {"notes": ["VASP then ran DD-RSH-CAM on two of the defect's structures and on the perfect cell, with the atoms held. Those are the states that were stable in r²SCAN or might become so, and the hybrid hasn't tested any other charge. The valence-band top is the perfect cell's highest level, moved by r²SCAN's step from its k-point to the true top, and the gap of 0.5 eV is DD-RSH-CAM's by our DFT code. These values leave out spin–orbit coupling, which narrows the ground state's gap by 0.11 eV. DD-RSH-CAM's share of exact exchange falls from 100% at short range to 4% at long range, which is the inverse of the crystal's electronic permittivity, and is half way between at 0.4 Å. Where a band edge is made of d levels whose shell isn't full, DD-RSH-CAM's gap can be far too wide: by 1 to 3 eV in the monoxides from MnO to NiO (Liu et al., 2020, J. Phys.: Condens. Matter 32, 015502). In our tests it is 0.7 eV too wide in TiO₂, whose shell is empty, and in LiCoO₂, whose cobalt has no moment, it is 6.5 eV where HSE06 gives 4.2.", "As the Fermi level rises through the gap, the defect's charge goes from +1 to 0. (+1/0) is shallow: no deeper state of its electron was found, and a hydrogen-like model with a calculated band mass of 2.1 free-electron masses binds it by roughly 0.023 eV. No negative state was found to be stable in the gap.", "Counting from the valence-band top, the study from r²SCAN's energies, in HSE06's gap of 0.7 eV, has (+1/0) shallow, about 0.023 eV from its own band's edge by a hydrogen-like model.", "At a charge of +1, it has 3 Rh at 2.61 to 2.65 Å and 1 Bi at 2.90 Å, where Se had 3 Rh at 2.56 Å and 1 Bi at 2.76 Å.", "In DD-RSH-CAM some of the charge is in a band at a charge of 0, so that state is left out.", "These further numbers aren't settled. A state at a charge of 0 isn't counted, since some of the charge is in a band. If it is counted, then by DD-RSH-CAM's own states, at +1 and 0, (+1/0) lies 0.11 eV below the conduction-band bottom. The energy of so spread an electron depends on the cell. At its one k-point, the perfect crystal's lowest empty level lies 0.11 eV above the conduction-band bottom, and the electron gains up to 0.08 eV by exchange with itself."]}, "run_times": {"this_property": ["Our DFT code, r²SCAN DFPT permittivity and Born charges with their ground state (12 atoms, 250 k-points, 360-point k-mesh for the field's response in a reduced basis): 8.3 min on 16 vCPUs (AMD EPYC).", "Our DFT code, RPA@r²SCAN dielectric matrix at one q-point with its ground state (12 atoms, 4 k-points, 1,063 empty bands, 150 eV screening cutoff): 13 s on 16 vCPUs (AMD EPYC).", "Our DFT code, DD-RSH-CAM single point, 2 runs (12 atoms, 54 k-points): 69 to 87 s each on 16 vCPUs (AMD EPYC).", "Our DFT code, DD-RSH-CAM's screened stand-in single point with band energies (12 atoms, 54 k-points, bands at 4 k-points): 2.6 min on 16 vCPUs (Intel Xeon).", "Our DFT code, HSE06 single point with band energies (12 atoms, 54 k-points, bands at 4 k-points): 3.2 min on 16 vCPUs (Intel Xeon).", "Our DFT code, HSE06 single point (12 atoms, 54 k-points): 29 s on 16 vCPUs (Intel Xeon).", "Our DFT code, r²SCAN single point with band energies (12 atoms, 5×5×5 k-mesh, bands at 4 k-points): 16 s on 4 vCPUs (Intel Xeon).", "Our DFT code, r²SCAN DFPT Γ-point phonons, permittivity and Born charges with their ground state (12 atoms, 250 k-points, 360-point k-mesh for the field's response in a reduced basis): 33 min on 16 vCPUs (Intel Xeon).", "pydefect, finite-size charge corrections, 8 runs: 2 to 3 s each on 4 vCPUs (AMD EPYC), summing to 18 s.", "Its runs, timed or not, include those on the perfect crystal, and the semilocal search for the defect's structures."]}}